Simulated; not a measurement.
{"formula": "NaIr(SO4)2", "space_group": "C2/m", "property": "electric field gradients and quadrupole couplings", "method": {"name": "r²SCAN", "program": "dft", "known_error": "These runs use's own PAW data, which differ from the ground state's."}, "notes": ["The gradients are for atoms at rest. Vzz is the tensor's principal value of largest size. A coupling is the size of eQVzz/h, for the isotope's tabulated quadrupole moment Q (Stone, IAEA, INDC(NDS)-0833, 2021). A site's number counts its element's sites in the structure's order.", "Spin–orbit coupling is left out, which can move the gradients at and beside Ir. In our tests it moved some heavy elements' by next to nothing, and Bi's in Bi₂Se₃ by over half.", "The remaining notes are on the crystal's structure and ground state.", "In our tests on compounds of Rh, Ir, Pd, Pt or Au with oxygen or a halogen, the gap in r²SCAN was typically 30 to 50% narrower than HSE06's, which may itself be too wide."], "structure": {"cell": {"a": 7.971, "b": 5.18, "c": 7.118, "beta": 91.95}, "sites": [["Na", "2a", 0, 0, 0], ["Ir", "2c", 0, 0, 0.5], ["S", "4i", 0.3615, 0, 0.7176], ["O", "4i", 0.2541, 0, 0.5435], ["O", "4i", 0.2769, 0, 0.8925], ["O", "8j", 0.0263, 0.2652, 0.2878]], "relaxed_in": "r²SCAN", "starting_structure": "a calculated one, made by putting other elements into a structure from the Materials Project or the Crystallography Open Database and relaxing it with the learned potential PET-OMat"}, "values": {"sites": {"Na": {"Vzz_1e21_V_per_m2": -1.04, "asymmetry": 0.58, "isotope": "23Na", "quadrupole_coupling_size_MHz": 2.61, "highest_NQR_line_MHz": 1.38}, "Ir": {"Vzz_1e21_V_per_m2": 4.9, "asymmetry": 0.45, "Vzz_axis": "at 62° to its shortest bond (to O)", "isotope": "191Ir", "quadrupole_coupling_size_MHz": 96.6, "highest_NQR_line_MHz": 49.9}, "S": {"Vzz_1e21_V_per_m2": -3.21, "asymmetry": 0.23, "isotope": "33S", "quadrupole_coupling_size_MHz": 5.38, "highest_NQR_line_MHz": 2.72}, "O1": {"Vzz_1e21_V_per_m2": 15.3, "asymmetry": 0.52, "isotope": "17O", "quadrupole_coupling_size_MHz": 9.46, "highest_NQR_line_MHz": 2.71}, "O2": {"Vzz_1e21_V_per_m2": 12.3, "asymmetry": 0.23, "isotope": "17O", "quadrupole_coupling_size_MHz": 7.59, "highest_NQR_line_MHz": 2.26}, "O3": {"Vzz_1e21_V_per_m2": 15.2, "asymmetry": 0.54, "isotope": "17O", "quadrupole_coupling_size_MHz": 9.41, "highest_NQR_line_MHz": 2.69}}}, "ground_state": {"method": "r²SCAN", "program": "dft", "energy_above_hull_meV_per_atom": 0, "magnetic_order": "none"}, "notes_on_the_results": {"notes": ["By Löwdin's projections in the DFT code, Ir's d orbitals hold 7.26 electrons, and dxy + dx²−y² − (dxz + dyz)/2 − dz² is +0.03, with z along the axis of Vzz. These counts move charge from anions to cations, so they compare only between sites with like neighbours, and to about 0.03 electron. A positive imbalance makes Vzz more positive, but uneven p orbitals, which aren't counted, often outweigh it.", "The gradient at Ir is less sure than the known error says."]}, "run_times": {"this_property": ["r²SCAN single point with electric field gradients (12 atoms, 288 k-points): 17 s on 4 vCPUs (Intel Xeon).", "r²SCAN single point (12 atoms, 288 k-points): 25 s on 4 vCPUs (Intel Xeon).", "Together these used 2.8 vCPU-minutes."]}}